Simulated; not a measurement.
{"formula": "Ti4ZnSn", "space_group": "Pmmn", "property": "Mössbauer parameters", "of": {"nucleus": "119Sn"}, "method": {"name": "r²SCAN", "program": "dft", "known_error": "In our tests its isomer shifts missed 27 measured ones by 0.12 mm/s on average, and its splittings were typically a quarter off, and too large for tin(II)."}, "notes": ["The parameters are for atoms at rest. Velocities are for the γ ray of 23.87 keV. The splitting has the sign of eQVzz, for the excited level's tabulated quadrupole moment Q of −132 mb (Stone, IAEA, INDC(NDS)-0833, 2021).", "The hyperfine field rests on the calculated magnetic order, leaves out its orbital and dipolar parts, and isn't given as a value. At Sb in Pd₂MnSb it was 15% too large (Phys. Rev. C 13, OSTI 7362589).", "The isomer shift is against CaSnO₃ or SnO₂, from the density at the nucleus by a straight line that is fitted to the measured shifts of 27 sites. How well it ranks similar crystals hasn't been tested.", "Spin–orbit coupling is left out, which can move the gradients at and beside Sn. In our tests it moved some heavy elements' by next to nothing, and Bi's in Bi₂Se₃ by over half.", "The gradients are those of the magnetic state, whose order, uneven filling of the orbitals or slight distortion can give a site a gradient or an asymmetry that the structure's symmetry forbids."], "caution": "The crystal's structure or ground state is in some doubt; see the notes after the results.", "values": {"sites": {"Sn": {"isomer_shift_mm_per_s": 1.6, "quadrupole_splitting_mm_per_s": -0.95, "Vzz_1e21_V_per_m2": 10.5, "asymmetry": 0.74, "Vzz_axis": "along c (towards a neighbouring Zn)", "contact_hyperfine_field_T": null}}}, "structure": {"origin_choice": 2, "cell": {"a": 4.654, "b": 5.621, "c": 7.934}, "sites": [["Ti", "2a", 0.25, 0.25, 0.0844], ["Ti", "2a", 0.25, 0.25, 0.4171], ["Ti", "4e", 0.25, 0.5054, 0.7621], ["Zn", "2b", 0.25, 0.75, 0.0648], ["Sn", "2b", 0.25, 0.75, 0.3975]], "relaxed_in": "r²SCAN", "starting_structure": "a calculated one from the Alexandria database"}, "ground_state": {"method": "r²SCAN", "program": "dft", "energy_above_hull_meV_per_atom": 101, "magnetic_order": "antiferromagnetic", "kind_of_order_is_decided_in_this_method": false}, "notes_on_the_results": {"notes": ["At Sn the calculation gives a contact hyperfine field of size 3.6 T.", "By Löwdin's projections, Sn's valence shell holds 1.41 s and 3.46 p electrons, of which the p orbital along the axis of Vzz holds 1.13 electrons, and the two across it 1.16 each on average. These counts move charge from anions to cations, so they compare only between sites with like neighbours, and to about 0.03 electron. In our tests an imbalance of under 0.2 electron followed the gradient poorly. In a few test crystals an s electron was worth about +3.6 mm/s of shift, and a p electron −0.4.", "The remaining notes are on the crystal's structure and ground state.", "The magnetic order is undecided, since the lowest states are too close to rank with confidence. Only some starts reach its moments, and DFT often gives such a metal moments that the real one lacks, so this one's may not be real."]}, "run_times": {"this_property": ["r²SCAN single point with electric field gradients, 2 runs (12 atoms, spin-polarised): 4.1 min (420 k-points) and 6.9 min (864 k-points) on 16 vCPUs (Intel Xeon).", "r²SCAN single point (12 atoms, 448 k-points, spin-polarised): 3.8 min on 16 vCPUs (Intel Xeon).", "Together these used 3.9 vCPU-hours."]}}